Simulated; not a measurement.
{"material": "Ho on GaSb(110)", "family": "semiconductors under one contact", "design": {"semiconductor": "GaSb", "face": "(110)", "contact": "Ho"}, "name": "Ho on GaSb(110)", "semiconductor": "GaSb", "semiconductor_face": "(110)", "contact": "Ho", "contact_structure": "hcp", "contact_space_group": "P6_3/mmc", "spin": "none, so any magnetic order is left out", "terminating_element": null, "segregated_element": null, "method": "Periodic cells of alternating semiconductor and contact, each with two interfaces and its own orientation of the contact, which takes the strain. The learned potential PET-MAD chose each cell's endings and arrangement. Our DFT code then relaxed all but the semiconductor's middle in r²SCAN (PAW, 480 eV). A barrier joins r²SCAN's Fermi level to the bulk's HSE06 band edges through the electrostatic potential in that middle, with spin–orbit coupling in the valence edge. It and the interface energy are means of the cell's two interfaces. The interface energy is against the bulk semiconductor and the strained contact, whose strain energy is the learned potential's, at the chemical potentials given, which are in the middle of any range that is left free, and against the pure element for any added atoms. That with no reservoir has each cell at the potentials that favour it least, of those that the two crystals allow. A relaxation has settled once its forces are under 0.12 eV/Å and the next step promises under 0.03 eV, or once they are under 0.35 eV/Å and two steps have gained under 0.03 eV.", "check_against_measurements": {"summary": "The calculated electron barriers were compared with 84 published values, for cleanly laid metals and a few silicides on 16 semiconductors, and their difference between two semiconductors under one contact was 0.42 eV off (root mean square), or 0.38 eV without two partly finished cases. Diamond, SiC, GaN and ZnO were then set aside, as their barriers had been 0.6 to 1.2 eV off in separate checks of changing the contact, and on the other eleven it was 0.30 eV off, against 0.58 eV for predicting none, with barriers that were 0.16 eV too low on average, and nearly 0.4 eV on ZnS, ZnTe and CdTe. The difference between two contacts on one III–V crystal was worse than predicting none, and so was that between two nitrides or other such compounds on Si or Ge. On Ge, counting a later comparison, six of the seven contacts that were calculated under 0.35 eV measure 0.49 to 0.60. The ordered alloys, InAs, GaSb, AlSb, AlP, BP, BAs, BeTe, CdSe, the polar faces of CdS, compound contacts on any of these but Si and Ge, hole barriers, interface energies and the effect of changing the face are unchecked.", "properties": {"electron barrier": {"bar": "missed, with an error in a change of 0.42 eV, against a bar of 0.40 and 1.50 for predicting no change, once two partly finished cases are counted", "least_change_taken_as_resolved": "0.45 eV"}}, "failed": {"a barrier's change between two contacts on one III–V crystal": "an error in a change of 0.22 eV, against a bar of 0.40 and 0.17 for predicting no change", "a barrier's change between two nitrides or other such compounds on Si or Ge": "an error in a change of 0.36 eV, against a bar of 0.40 and 0.26 for predicting no change"}}, "known_limit": "Where our DFT code holds a lanthanide's 4f shell in the core, it uses pslibrary's PAW files with an added f projector. That projector was set by agreement with VASP, so a repeat in VASP isn't wholly independent.", "notes": ["the 4f electrons of Ho are held in the core, as for a trivalent atom", "every interface is clean and at 0 K; the search lets the outer 3 to 4 Å of each crystal mix, which for a reactive metal can take up most or all of the contact, as that may be only 11 Å thick", "the search is short and can miss the lowest arrangement, and the barriers have no image lowering or band bending", "the k-mesh is shifted to leave out the zone's centre, so states at a band's very edge aren't sampled; a negative barrier means that the Fermi level lies in the band, and its size is rough", "VASP supplied the band edges' small steps from the k-mesh to the true extrema, and the spin–orbit shift", "the learned potential was given Y in place of Ho"], "caution": "Some of these results are doubtful; see the notes after them.", "electron_barrier_eV": 0.27, "hole_barrier_eV": 0.27, "hse06_band_gap_eV": 0.54, "interface_energy_J_per_m2": -2.47, "interface_energy_with_no_reservoir_J_per_m2": -2.46, "values_are": "means over the cells", "cells_without_a_result": 0, "barrier_standard_error_eV": 0.1, "barrier_standard_error_is": "from these cells' scatter", "chemical_potentials_against_the_elements_eV": {"Ga": -0.23, "Sb": -0.23, "Ho": 0.0}, "cells": [{"contact_face": "(0001)", "contact_strains_percent": [-1.9, -3.8], "area_angstrom2": 106.4, "formula": "Ga56Ho60Sb58", "electron_barrier_eV": 0.46, "hole_barrier_eV": 0.07, "interface_energy_J_per_m2": -2.61, "rough_electron_barriers_at_the_semiconductors_upper_and_lower_faces_from_the_field_in_its_middle_eV": [0.63, 0.3], "depth_of_the_deepest_atom_whose_bonding_differs_from_the_bulks_angstrom": 4.6, "k_mesh": [4, 2, 1], "largest_force_eV_per_angstrom": 0.068, "relaxation_settled": true, "thickest_mixed_layer_angstrom": 7.3, "contact_atoms": 60, "contact_atoms_over_3.6_angstrom_from_the_semiconductors": 16, "structure_from_the_learned_potential": {"lattice_angstrom": [[0.0, 6.132, 0.0], [-17.344, 0.0, 0.0], [0.251, 0.76, 46.591]], "species": ["Ho", "Ho", "Ho", "Ho", "Ho", "Ho", "Ho", "Ho", "Ho", "Ho", "Sb", "Ga", "Ga", "Sb", "Sb", "Ga", "Sb", "Ho", "Ho", "Ho", "Ho", "Ho", "Ho", "Sb", "Ho", "Ho", "Sb", "Ga", "Ga", "Sb", "Sb", "Ho", "Ga", "Ga", "Ga", "Ga", "Sb", "Ho", "Ga", "Sb", "Sb", "Ga", "Ga", "Sb", "Sb", "Ga", "Sb", "Ga", "Ga", "Sb", "Sb", "Ga", "Sb", "Sb", "Sb", "Sb", "Ga", "Ga", "Ga", "Ga", "Sb", "Sb", "Sb", "Sb", "Ga", "Ga", "Ga", "Ga", "Sb", "Sb", "Sb", "Sb", "Ga", "Ga", "Ga", "Ga", "Sb", "Sb", "Sb", "Sb", "Ga", "Ga", "Ga", "Ga", "Sb", "Sb", "Sb", "Sb", "Ga", "Ga", "Ga", "Ga", "Sb", "Sb", "Sb", "Sb", "Ga", "Ga", "Ga", "Ga", "Ga", "Sb", "Ga", "Ga", "Sb", "Ga", "Sb", "Sb", "Ga", "Sb", "Sb", "Sb", "Sb", "Ga", "Ga", "Ga", "Ga", "Sb", "Ho", "Ho", "Ho", "Sb", "Ho", "Sb", "Ga", "Ho", "Sb", "Sb", "Ga", "Ga", "Ga", "Ho", "Ho", "Ho", "Ho", "Ho", "Sb", "Ho", "Sb", "Sb", "Sb", "Sb", "Ga", "Ga", "Ho", "Ho", "Ho", "Ho", "Ho", "Ho", "Ho", "Ho", "Ho", "Ga", "Ho", "Ho", "Ho", "Ho", "Ho", "Ho", "Ho", "Ho", "Ho", "Ho", "Ho", "Ho", "Ho", "Ho", "Ho", "Ho", "Ho", "Ho", "Ho", "Ho"], "cartesian_positions_angstrom": [[-5.75, 1.741, -19.155], [-3.805, 4.79, -19.213], [-12.759, 1.769, -18.422], [-9.248, 1.82, -18.627], [-16.568, 1.865, -18.077], [-2.582, 1.819, -18.515], [-0.525, 4.979, -18.034], [-10.88, 4.834, -18.357], [-14.475, 4.754, -17.839], [-7.285, 4.9, -17.943], [-4.587, 0.057, -16.662], [-1.852, 3.319, -16.195], [-14.519, 2.288, -16.004], [-7.245, 1.789, -16.314], [-12.418, -0.017, -15.896], [-9.235, 3.664, -16.0], [-16.229, 0.109, -15.564], [-4.611, 3.185, -15.622], [-1.936, 0.418, -15.125], [-11.85, 3.142, -15.038], [-9.594, 0.298, -15.033], [-16.936, 3.383, -14.516], [-6.201, 0.027, -13.914], [-14.246, 2.992, -13.282], [-13.701, 6.021, -13.072], [-8.696, 3.396, -12.907], [-3.803, 1.58, -12.982], [-5.769, 3.446, -12.918], [-16.743, 5.421, -12.364], [-0.863, 1.657, -12.217], [-11.148, 1.6, -12.33], [-2.442, 4.461, -12.138], [-8.836, 0.229, -12.195], [-15.615, 1.456, -11.467], [-6.993, 1.646, -11.222], [-6.3, 5.152, -11.026], [-13.119, 4.722, -10.061], [-4.412, 1.611, -10.036], [-11.016, 3.083, -9.989], [-8.777, 4.739, -9.961], [-17.207, 4.677, -9.711], [-1.778, 2.912, -9.74], [-15.121, 3.021, -9.653], [-4.165, 4.674, -9.532], [-6.584, 1.683, -7.747], [-12.975, 6.043, -7.704], [-10.869, 1.582, -7.704], [-8.691, 6.162, -7.635], [-17.299, 6.153, -7.546], [-15.115, 1.502, -7.513], [-2.161, 1.49, -7.519], [-4.482, 0.087, -7.395], [-13.008, 4.599, -5.42], [-8.672, 4.599, -5.42], [-4.336, 4.599, -5.42], [0.0, 4.599, -5.42], [-10.84, 3.066, -5.42], [-6.504, 3.066, -5.42], [-2.168, 3.066, -5.42], [-15.176, 3.066, -5.42], [-10.84, 1.533, -3.252], [-6.504, 1.533, -3.252], [-2.168, 1.533, -3.252], [-15.176, 1.533, -3.252], [-8.672, 0.0, -3.252], [-4.336, 0.0, -3.252], [0.0, 0.0, -3.252], [-13.008, 0.0, -3.252], [-8.672, 4.599, -1.084], [-4.336, 4.599, -1.084], [0.0, 4.599, -1.084], [-13.008, 4.599, -1.084], [-6.504, 3.066, -1.084], [-2.168, 3.066, -1.084], [-15.176, 3.066, -1.084], [-10.84, 3.066, -1.084], [-6.504, 1.533, 1.084], [-2.168, 1.533, 1.084], [-15.176, 1.533, 1.084], [-10.84, 1.533, 1.084], [-4.336, 0.0, 1.084], [0.0, 0.0, 1.084], [-13.008, 0.0, 1.084], [-8.672, 0.0, 1.084], [-4.336, 4.599, 3.252], [0.0, 4.599, 3.252], [-13.008, 4.599, 3.252], [-8.672, 4.599, 3.252], [-2.168, 3.066, 3.252], [-15.176, 3.066, 3.252], [-10.84, 3.066, 3.252], [-6.504, 3.066, 3.252], [-2.168, 1.533, 5.42], [-15.176, 1.533, 5.42], [-10.84, 1.533, 5.42], [-6.504, 1.533, 5.42], [0.0, 0.0, 5.42], [-13.008, 0.0, 5.42], [-8.672, 0.0, 5.42], [-4.336, 0.0, 5.42], [-2.211, 3.199, 7.409], [-8.694, 4.461, 7.517], [-15.19, 3.146, 7.525], [-10.965, 3.044, 7.628], [-0.025, 4.675, 7.596], [-6.463, 2.998, 7.691], [-4.348, 4.702, 7.661], [-13.059, 4.694, 7.749], [-8.589, 6.039, 9.573], [-10.921, 1.292, 9.672], [-6.316, 1.306, 9.731], [-15.244, 1.73, 9.733], [-2.175, 2.039, 9.75], [-0.125, 0.087, 9.89], [-2.903, 5.558, 9.83], [-13.184, 5.902, 10.307], [-11.232, 2.877, 11.739], [-9.107, 4.593, 11.882], [-0.924, 4.078, 11.863], [-4.377, 1.732, 12.124], [-8.302, 1.487, 12.11], [-4.211, 4.746, 12.102], [-15.629, 0.831, 12.447], [-1.353, 1.094, 12.866], [-6.748, 3.764, 13.02], [-12.355, 4.938, 13.338], [-15.506, 4.059, 13.547], [-13.186, 1.804, 14.013], [-6.142, 6.06, 13.818], [-10.523, 1.516, 13.963], [-0.163, 5.582, 14.623], [-8.885, 5.144, 15.113], [-3.135, 5.372, 14.982], [-0.284, 2.612, 15.517], [-6.21, 2.27, 15.508], [-14.981, 5.906, 16.245], [-3.286, 2.371, 15.819], [-12.059, 2.436, 16.775], [-11.829, 5.403, 16.486], [-9.038, 1.964, 16.451], [-5.959, 5.345, 16.522], [-15.106, 2.843, 17.34], [-0.638, 5.646, 17.052], [-1.973, 3.715, 18.175], [-3.202, 0.485, 18.296], [-10.316, 0.395, 19.046], [-8.475, 3.642, 18.984], [-17.37, 1.5, 19.099], [-4.847, 3.537, 18.669], [-13.325, 4.694, 19.274], [-14.095, 1.594, 19.956], [-6.859, 0.668, 19.013], [-16.637, 4.54, 19.498], [-11.288, 2.944, 20.031], [-5.995, 2.571, 21.845], [-4.386, 5.712, 21.489], [-9.398, 2.375, 22.188], [-7.773, 5.533, 22.073], [-12.896, 2.586, 22.727], [-11.323, 5.521, 22.2], [-16.511, 2.697, 22.585], [-14.814, 5.633, 22.604], [-2.49, 2.876, 21.14], [-0.978, 6.077, 22.223], [-5.729, 4.548, 24.762], [-3.892, 1.348, 24.392], [-9.221, 4.508, 25.109], [-7.47, 1.382, 25.023], [-12.75, 4.64, 25.455], [-10.977, 1.478, 25.244], [-16.242, 4.5, 25.625], [-14.584, 1.479, 25.59], [-2.207, 4.167, 24.535], [-0.679, 1.215, 25.508]]}, "structure_relaxed_in_r2scan": {"lattice_angstrom": [[0.0, 6.132, 0.0], [-17.344, 0.0, 0.0], [0.057, 0.896, 45.9]], "species": ["Ho", "Ho", "Ho", "Ho", "Ho", "Ho", "Ho", "Ho", "Ho", "Ho", "Sb", "Ga", "Ga", "Sb", "Sb", "Ga", "Sb", "Ho", "Ho", "Ho", "Ho", "Ho", "Ho", "Sb", "Ho", "Ho", "Sb", "Ga", "Ga", "Sb", "Sb", "Ho", "Ga", "Ga", "Ga", "Ga", "Sb", "Ho", "Ga", "Sb", "Sb", "Ga", "Ga", "Sb", "Sb", "Ga", "Sb", "Ga", "Ga", "Sb", "Sb", "Ga", "Sb", "Sb", "Sb", "Sb", "Ga", "Ga", "Ga", "Ga", "Sb", "Sb", "Sb", "Sb", "Ga", "Ga", "Ga", "Ga", "Sb", "Sb", "Sb", "Sb", "Ga", "Ga", "Ga", "Ga", "Sb", "Sb", "Sb", "Sb", "Ga", "Ga", "Ga", "Ga", "Sb", "Sb", "Sb", "Sb", "Ga", "Ga", "Ga", "Ga", "Sb", "Sb", "Sb", "Sb", "Ga", "Ga", "Ga", "Ga", "Ga", "Sb", "Ga", "Ga", "Sb", "Ga", "Sb", "Sb", "Ga", "Sb", "Sb", "Sb", "Sb", "Ga", "Ga", "Ga", "Ga", "Sb", "Ho", "Ho", "Ho", "Sb", "Ho", "Sb", "Ga", "Ho", "Sb", "Sb", "Ga", "Ga", "Ga", "Ho", "Ho", "Ho", "Ho", "Ho", "Sb", "Ho", "Sb", "Sb", "Sb", "Sb", "Ga", "Ga", "Ho", "Ho", "Ho", "Ho", "Ho", "Ho", "Ho", "Ho", "Ho", "Ga", "Ho", "Ho", "Ho", "Ho", "Ho", "Ho", "Ho", "Ho", "Ho", "Ho", "Ho", "Ho", "Ho", "Ho", "Ho", "Ho", "Ho", "Ho", "Ho", "Ho"], "cartesian_positions_angstrom": [[-5.742, 1.666, -18.749], [-3.77, 4.564, -18.692], [-12.564, 1.765, -18.482], [-9.219, 1.811, -18.39], [-16.432, 1.854, -18.223], [-2.512, 1.641, -18.132], [-0.416, 4.881, -18.042], [-10.768, 4.797, -18.28], [-14.35, 4.721, -17.776], [-7.15, 4.803, -17.833], [-4.554, -0.061, -16.31], [-1.953, 3.504, -16.058], [-14.413, 2.264, -16.147], [-7.35, 1.772, -16.026], [-12.302, 0.01, -15.929], [-9.095, 3.831, -15.864], [-16.14, 0.139, -15.664], [-4.676, 2.994, -15.354], [-1.761, 0.414, -14.942], [-11.748, 3.122, -15.112], [-9.615, 0.234, -14.75], [-16.804, 3.438, -14.706], [-6.243, -0.175, -13.765], [-14.147, 2.98, -13.42], [-13.654, 5.996, -13.083], [-8.566, 3.372, -12.828], [-3.776, 1.264, -12.829], [-5.618, 3.333, -12.627], [-16.948, 5.492, -12.444], [-0.577, 1.911, -12.382], [-11.094, 1.609, -12.291], [-2.6, 4.254, -12.189], [-8.808, 0.17, -12.01], [-15.466, 1.44, -11.508], [-6.959, 1.614, -11.053], [-6.277, 5.147, -10.925], [-13.133, 4.757, -10.074], [-4.366, 1.551, -9.91], [-11.039, 3.104, -9.938], [-8.754, 4.642, -9.859], [-17.275, 4.699, -9.778], [-1.75, 2.814, -9.853], [-15.155, 3.07, -9.691], [-4.159, 4.611, -9.464], [-6.63, 1.704, -7.764], [-13.018, 6.06, -7.7], [-10.892, 1.565, -7.69], [-8.707, 6.165, -7.596], [-17.314, 6.134, -7.564], [-15.153, 1.533, -7.548], [-2.148, 1.508, -7.527], [-4.485, 0.109, -7.366], [-13.008, 4.599, -5.42], [-8.672, 4.599, -5.42], [-4.336, 4.599, -5.42], [0.0, 4.599, -5.42], [-10.84, 3.066, -5.42], [-6.504, 3.066, -5.42], [-2.168, 3.066, -5.42], [-15.176, 3.066, -5.42], [-10.84, 1.533, -3.252], [-6.504, 1.533, -3.252], [-2.168, 1.533, -3.252], [-15.176, 1.533, -3.252], [-8.672, 0.0, -3.252], [-4.336, 0.0, -3.252], [0.0, 0.0, -3.252], [-13.008, 0.0, -3.252], [-8.672, 4.599, -1.084], [-4.336, 4.599, -1.084], [0.0, 4.599, -1.084], [-13.008, 4.599, -1.084], [-6.504, 3.066, -1.084], [-2.168, 3.066, -1.084], [-15.176, 3.066, -1.084], [-10.84, 3.066, -1.084], [-6.504, 1.533, 1.084], [-2.168, 1.533, 1.084], [-15.176, 1.533, 1.084], [-10.84, 1.533, 1.084], [-4.336, 0.0, 1.084], [0.0, 0.0, 1.084], [-13.008, 0.0, 1.084], [-8.672, 0.0, 1.084], [-4.336, 4.599, 3.252], [0.0, 4.599, 3.252], [-13.008, 4.599, 3.252], [-8.672, 4.599, 3.252], [-2.168, 3.066, 3.252], [-15.176, 3.066, 3.252], [-10.84, 3.066, 3.252], [-6.504, 3.066, 3.252], [-2.168, 1.533, 5.42], [-15.176, 1.533, 5.42], [-10.84, 1.533, 5.42], [-6.504, 1.533, 5.42], [0.0, 0.0, 5.42], [-13.008, 0.0, 5.42], [-8.672, 0.0, 5.42], [-4.336, 0.0, 5.42], [-2.176, 3.104, 7.535], [-8.67, 4.46, 7.45], [-15.189, 3.001, 7.637], [-10.946, 3.072, 7.533], [-0.002, 4.635, 7.624], [-6.404, 3.055, 7.653], [-4.281, 4.708, 7.673], [-13.066, 4.621, 7.685], [-8.618, 6.175, 9.379], [-10.961, 1.375, 9.587], [-6.418, 1.421, 9.745], [-15.068, 1.468, 9.834], [-2.091, 2.051, 9.973], [-0.12, -0.174, 9.982], [-2.901, 5.507, 9.921], [-12.995, 5.713, 10.203], [-11.267, 3.204, 11.468], [-8.964, 4.576, 11.512], [-1.452, 4.21, 12.188], [-4.601, 1.666, 12.135], [-8.508, 1.492, 12.121], [-4.434, 4.758, 12.346], [-16.37, 1.05, 12.426], [-1.864, 1.279, 13.443], [-6.808, 3.664, 12.912], [-13.046, 4.655, 13.233], [-16.067, 4.19, 13.598], [-13.779, 1.554, 13.927], [-6.395, 6.014, 13.888], [-11.284, 1.155, 13.103], [-0.694, 5.525, 14.886], [-9.209, 5.065, 14.463], [-3.66, 5.616, 15.471], [-0.805, 2.751, 16.024], [-6.667, 2.27, 15.467], [-15.202, 5.875, 16.206], [-3.896, 2.481, 16.421], [-12.302, 1.977, 16.522], [-11.783, 5.024, 16.174], [-9.581, 2.022, 15.281], [-6.861, 5.34, 16.612], [-15.203, 2.824, 17.212], [-0.735, 5.865, 17.3], [-1.84, 4.129, 19.042], [-2.926, 0.866, 18.83], [-9.519, 0.377, 18.087], [-8.917, 3.493, 18.046], [-17.281, 1.628, 19.327], [-4.989, 4.103, 18.832], [-12.812, 4.572, 18.943], [-14.102, 1.409, 19.678], [-6.293, 1.139, 18.926], [-16.227, 4.621, 19.418], [-11.329, 2.094, 19.455], [-5.7, 2.45, 21.991], [-3.987, 5.669, 21.785], [-9.087, 2.422, 21.398], [-7.43, 5.413, 21.558], [-12.561, 2.722, 22.18], [-10.9, 5.753, 21.555], [-16.152, 2.628, 22.343], [-14.432, 5.6, 22.214], [-2.303, 2.719, 21.654], [-0.616, 5.782, 22.045], [-5.779, 4.669, 24.584], [-3.914, 1.541, 24.559], [-9.228, 4.426, 24.461], [-7.536, 1.355, 24.607], [-12.597, 4.783, 24.858], [-10.836, 1.528, 24.637], [-16.083, 4.734, 24.978], [-14.437, 1.565, 24.961], [-2.166, 4.452, 24.608], [-0.651, 1.486, 24.905]]}}, {"contact_face": "(10-10)", "contact_strains_percent": [4.1, -4.5], "area_angstrom2": 79.8, "formula": "Ga39Ho36Sb39", "electron_barrier_eV": 0.19, "hole_barrier_eV": 0.35, "interface_energy_J_per_m2": -2.39, "rough_electron_barriers_at_the_semiconductors_upper_and_lower_faces_from_the_field_in_its_middle_eV": [0.12, 0.25], "depth_of_the_deepest_atom_whose_bonding_differs_from_the_bulks_angstrom": 4.4, "k_mesh": [4, 4, 1], "largest_force_eV_per_angstrom": 0.046, "relaxation_settled": true, "thickest_mixed_layer_angstrom": 6.5, "contact_atoms": 36, "contact_atoms_over_3.6_angstrom_from_the_semiconductors": 2, "structure_from_the_learned_potential": {"lattice_angstrom": [[4.336, 6.132, 0.0], [-8.672, 6.132, 0.0], [-1.934, 4.525, 41.043]], "species": ["Ho", "Ho", "Ho", "Ho", "Ga", "Sb", "Sb", "Ho", "Ga", "Sb", "Ga", "Ho", "Ho", "Ho", "Ho", "Ga", "Sb", "Ga", "Ga", "Ho", "Sb", "Sb", "Ho", "Ga", "Sb", "Sb", "Sb", "Ga", "Ga", "Sb", "Sb", "Sb", "Ga", "Ga", "Ga", "Sb", "Sb", "Sb", "Ga", "Ga", "Ga", "Sb", "Sb", "Sb", "Ga", "Ga", "Ga", "Sb", "Sb", "Sb", "Ga", "Ga", "Ga", "Sb", "Sb", "Sb", "Ga", "Ga", "Ga", "Sb", "Sb", "Sb", "Ga", "Ga", "Ga", "Sb", "Sb", "Ga", "Ga", "Ga", "Sb", "Ga", "Ga", "Sb", "Sb", "Ga", "Sb", "Ho", "Sb", "Sb", "Ga", "Ho", "Ho", "Ho", "Sb", "Sb", "Ho", "Ho", "Ga", "Ga", "Sb", "Ho", "Ga", "Ho", "Ho", "Ho", "Ga", "Ho", "Sb", "Ga", "Ho", "Ho", "Ho", "Ho", "Ho", "Ho", "Ho", "Ho", "Ho", "Ho", "Ho", "Ho", "Ho", "Ho"], "cartesian_positions_angstrom": [[-2.808, 5.656, -16.074], [-6.396, 8.029, -15.639], [-4.548, 11.26, -15.381], [-0.281, 8.539, -15.377], [-5.784, 5.175, -16.448], [0.849, 4.917, -15.343], [-3.347, 8.347, -14.517], [-1.22, 2.891, -14.1], [-3.65, 4.506, -13.464], [-8.019, 6.821, -13.031], [0.576, 8.122, -12.668], [-5.098, 7.219, -12.32], [-1.686, 6.394, -12.34], [-2.152, 10.118, -12.234], [2.127, 5.474, -12.182], [-2.147, 3.589, -11.309], [-4.202, 5.1, -10.267], [-3.179, 8.148, -10.2], [-5.742, 8.889, -10.068], [0.088, 1.906, -10.139], [0.01, 4.989, -10.006], [-4.235, 11.04, -9.923], [0.064, 8.118, -9.742], [-4.35, 6.016, -7.691], [-6.444, 7.738, -7.627], [-2.076, 1.627, -7.637], [-2.234, 7.685, -7.618], [-8.611, 6.131, -7.545], [0.038, 6.118, -7.529], [-4.336, 4.599, -5.42], [-4.336, 10.731, -5.42], [0.0, 4.599, -5.42], [-2.168, 9.198, -5.42], [-6.504, 9.198, -5.42], [-2.168, 3.066, -5.42], [-2.168, 7.665, -3.252], [-6.504, 7.665, -3.252], [-2.168, 1.533, -3.252], [-4.336, 6.132, -3.252], [-4.336, 12.264, -3.252], [0.0, 6.132, -3.252], [-4.336, 4.599, -1.084], [-4.336, 10.731, -1.084], [0.0, 4.599, -1.084], [-2.168, 9.198, -1.084], [-6.504, 9.198, -1.084], [-2.168, 3.066, -1.084], [-2.168, 7.665, 1.084], [-6.504, 7.665, 1.084], [-2.168, 1.533, 1.084], [-4.336, 6.132, 1.084], [4.336, 6.132, 1.084], [0.0, 6.132, 1.084], [-4.336, 4.599, 3.252], [-4.336, 10.731, 3.252], [0.0, 4.599, 3.252], [-2.168, 9.198, 3.252], [-6.504, 9.198, 3.252], [-2.168, 3.066, 3.252], [-2.168, 7.665, 5.42], [-6.504, 7.665, 5.42], [-2.168, 1.533, 5.42], [-4.336, 6.132, 5.42], [4.336, 6.132, 5.42], [0.0, 6.132, 5.42], [-0.035, 4.458, 7.501], [-4.303, 10.763, 7.534], [-2.126, 9.27, 7.558], [-6.437, 9.21, 7.557], [-2.262, 2.983, 7.675], [-4.323, 4.7, 7.716], [-0.237, 6.216, 9.407], [-8.64, 6.22, 9.644], [-2.174, 7.93, 9.802], [-6.547, 7.855, 9.862], [-4.248, 6.22, 10.008], [2.029, 7.552, 9.991], [1.784, 4.452, 11.366], [-3.819, 10.496, 11.53], [-1.139, 5.103, 11.684], [-3.754, 4.693, 12.137], [-6.173, 6.389, 12.653], [-1.308, 8.654, 12.772], [-1.763, 2.242, 12.951], [1.084, 2.586, 13.973], [-3.581, 7.144, 14.147], [-4.777, 9.982, 14.242], [-0.307, 5.397, 14.507], [2.47, 6.169, 15.054], [0.684, 8.018, 15.226], [-6.568, 4.781, 15.526], [-3.615, 4.664, 15.804], [1.733, 4.027, 16.366], [-0.89, 2.364, 16.539], [-2.054, 8.058, 16.637], [-5.915, 7.532, 16.706], [1.483, 6.387, 17.586], [-4.521, 11.025, 17.674], [-1.079, 5.29, 17.482], [0.662, 8.782, 17.873], [-5.719, 4.464, 19.109], [-1.292, 1.231, 19.942], [-4.023, 7.84, 19.734], [1.141, 3.723, 19.266], [-0.562, 7.142, 19.977], [-2.606, 4.424, 19.872], [-3.565, 2.311, 22.583], [-7.997, 4.745, 21.527], [-1.132, 4.694, 22.723], [-6.204, 8.133, 22.313], [-2.572, 7.882, 23.16], [1.82, 5.259, 22.19], [-4.769, 5.159, 23.036], [-0.575, 1.336, 23.466]]}, "structure_relaxed_in_r2scan": {"lattice_angstrom": [[4.336, 6.132, 0.0], [-8.672, 6.132, 0.0], [-1.832, 4.563, 40.764]], "species": ["Ho", "Ho", "Ho", "Ho", "Ga", "Sb", "Sb", "Ho", "Ga", "Sb", "Ga", "Ho", "Ho", "Ho", "Ho", "Ga", "Sb", "Ga", "Ga", "Ho", "Sb", "Sb", "Ho", "Ga", "Sb", "Sb", "Sb", "Ga", "Ga", "Sb", "Sb", "Sb", "Ga", "Ga", "Ga", "Sb", "Sb", "Sb", "Ga", "Ga", "Ga", "Sb", "Sb", "Sb", "Ga", "Ga", "Ga", "Sb", "Sb", "Sb", "Ga", "Ga", "Ga", "Sb", "Sb", "Sb", "Ga", "Ga", "Ga", "Sb", "Sb", "Sb", "Ga", "Ga", "Ga", "Sb", "Sb", "Ga", "Ga", "Ga", "Sb", "Ga", "Ga", "Sb", "Sb", "Ga", "Sb", "Ho", "Sb", "Sb", "Ga", "Ho", "Ho", "Ho", "Sb", "Sb", "Ho", "Ho", "Ga", "Ga", "Sb", "Ho", "Ga", "Ho", "Ho", "Ho", "Ga", "Ho", "Sb", "Ga", "Ho", "Ho", "Ho", "Ho", "Ho", "Ho", "Ho", "Ho", "Ho", "Ho", "Ho", "Ho", "Ho", "Ho"], "cartesian_positions_angstrom": [[-2.845, 5.598, -16.06], [-6.44, 8.003, -15.579], [-4.584, 11.238, -15.328], [-0.346, 8.384, -15.413], [-5.831, 5.114, -16.32], [0.773, 4.934, -15.37], [-3.435, 8.271, -14.452], [-1.314, 2.854, -14.162], [-3.812, 4.47, -13.512], [-8.031, 6.853, -13.022], [0.411, 8.129, -12.719], [-5.105, 7.133, -12.244], [-1.718, 6.254, -12.3], [-2.201, 10.062, -12.228], [2.08, 5.643, -12.173], [-2.167, 3.396, -11.419], [-4.193, 5.011, -10.264], [-3.188, 8.048, -10.17], [-5.708, 8.837, -10.02], [0.111, 1.924, -10.153], [0.041, 4.983, -9.939], [-4.319, 11.071, -9.973], [0.038, 8.047, -9.783], [-4.324, 5.987, -7.697], [-6.446, 7.689, -7.596], [-2.069, 1.696, -7.652], [-2.2, 7.654, -7.595], [-8.658, 6.126, -7.568], [0.118, 6.137, -7.516], [-4.336, 4.599, -5.42], [-4.336, 10.731, -5.42], [0.0, 4.599, -5.42], [-2.168, 9.198, -5.42], [-6.504, 9.198, -5.42], [-2.168, 3.066, -5.42], [-2.168, 7.665, -3.252], [-6.504, 7.665, -3.252], [-2.168, 1.533, -3.252], [-4.336, 6.132, -3.252], [-4.336, 12.264, -3.252], [0.0, 6.132, -3.252], [-4.336, 4.599, -1.084], [-4.336, 10.731, -1.084], [0.0, 4.599, -1.084], [-2.168, 9.198, -1.084], [-6.504, 9.198, -1.084], [-2.168, 3.066, -1.084], [-2.168, 7.665, 1.084], [-6.504, 7.665, 1.084], [-2.168, 1.533, 1.084], [-4.336, 6.132, 1.084], [4.336, 6.132, 1.084], [0.0, 6.132, 1.084], [-4.336, 4.599, 3.252], [-4.336, 10.731, 3.252], [0.0, 4.599, 3.252], [-2.168, 9.198, 3.252], [-6.504, 9.198, 3.252], [-2.168, 3.066, 3.252], [-2.168, 7.665, 5.42], [-6.504, 7.665, 5.42], [-2.168, 1.533, 5.42], [-4.336, 6.132, 5.42], [4.336, 6.132, 5.42], [0.0, 6.132, 5.42], [-0.033, 4.459, 7.511], [-4.31, 10.762, 7.541], [-2.128, 9.271, 7.553], [-6.448, 9.19, 7.58], [-2.263, 2.973, 7.688], [-4.323, 4.701, 7.711], [-0.213, 6.191, 9.446], [-8.612, 6.196, 9.67], [-2.159, 7.907, 9.789], [-6.522, 7.856, 9.898], [-4.257, 6.206, 10.021], [2.059, 7.535, 10.007], [1.783, 4.45, 11.443], [-3.833, 10.498, 11.592], [-1.136, 5.12, 11.755], [-3.776, 4.714, 12.15], [-6.2, 6.37, 12.73], [-1.34, 8.62, 12.747], [-1.792, 2.245, 12.991], [1.072, 2.567, 13.985], [-3.628, 7.184, 14.16], [-4.814, 9.997, 14.301], [-0.292, 5.397, 14.554], [2.465, 6.205, 15.047], [0.65, 8.061, 15.193], [-6.615, 4.829, 15.591], [-3.668, 4.698, 15.789], [1.682, 4.028, 16.389], [-0.976, 2.406, 16.524], [-2.11, 8.095, 16.611], [-5.923, 7.571, 16.72], [1.534, 6.377, 17.65], [-4.599, 10.898, 17.74], [-1.102, 5.376, 17.457], [0.633, 8.786, 17.788], [-5.71, 4.448, 19.02], [-1.191, 1.278, 19.868], [-3.91, 7.767, 19.674], [1.064, 3.75, 19.229], [-0.495, 7.165, 19.95], [-2.637, 4.433, 19.784], [-3.565, 2.33, 22.506], [-7.985, 4.76, 21.372], [-1.054, 4.645, 22.543], [-6.184, 8.158, 22.158], [-2.551, 7.847, 22.97], [1.881, 5.291, 22.03], [-4.671, 5.191, 22.742], [-0.56, 1.347, 23.276]]}}, {"contact_face": "(10-11)", "contact_strains_percent": [-3.8, -3.9], "area_angstrom2": 106.4, "formula": "Ga48Ho42Sb47", "electron_barrier_eV": 0.15, "hole_barrier_eV": 0.39, "interface_energy_J_per_m2": -2.43, "rough_electron_barriers_at_the_semiconductors_upper_and_lower_faces_from_the_field_in_its_middle_eV": [0.21, 0.09], "depth_of_the_deepest_atom_whose_bonding_differs_from_the_bulks_angstrom": 4.4, "k_mesh": [4, 4, 1], "largest_force_eV_per_angstrom": 0.055, "relaxation_settled": true, "thickest_mixed_layer_angstrom": 7.1, "contact_atoms": 42, "contact_atoms_over_3.6_angstrom_from_the_semiconductors": 0, "structure_from_the_learned_potential": {"lattice_angstrom": [[8.672, 6.132, 0.0], [-8.672, 6.132, 0.0], [-3.296, 0.07, 36.474]], "species": ["Sb", "Ga", "Ho", "Sb", "Ho", "Ho", "Ho", "Ho", "Ho", "Ho", "Ho", "Ho", "Ga", "Ga", "Sb", "Ga", "Ga", "Ga", "Sb", "Ho", "Sb", "Ga", "Ho", "Ho", "Sb", "Sb", "Ho", "Ho", "Ga", "Ho", "Ga", "Sb", "Ga", "Sb", "Ga", "Sb", "Ga", "Sb", "Sb", "Sb", "Sb", "Sb", "Ga", "Ga", "Ga", "Ga", "Sb", "Sb", "Sb", "Sb", "Ga", "Ga", "Ga", "Ga", "Sb", "Sb", "Sb", "Sb", "Ga", "Ga", "Ga", "Ga", "Sb", "Sb", "Sb", "Sb", "Ga", "Ga", "Ga", "Ga", "Sb", "Sb", "Sb", "Sb", "Ga", "Ga", "Ga", "Ga", "Sb", "Sb", "Sb", "Sb", "Ga", "Ga", "Ga", "Ga", "Ga", "Ga", "Sb", "Ga", "Ga", "Sb", "Sb", "Sb", "Ga", "Sb", "Ho", "Sb", "Sb", "Ho", "Sb", "Ga", "Ho", "Ho", "Ho", "Ho", "Ho", "Ga", "Ho", "Sb", "Sb", "Ho", "Ga", "Ga", "Ga", "Sb", "Ga", "Ho", "Ho", "Ho", "Ho", "Ho", "Ho", "Ho", "Ho", "Sb", "Ga", "Ho", "Ho", "Ho", "Ho", "Ho", "Ho", "Ho", "Ho", "Ho", "Ho"], "cartesian_positions_angstrom": [[-2.149, 7.845, -15.42], [2.163, 1.9, -15.505], [-0.781, 1.745, -15.39], [-4.451, 4.516, -15.141], [1.863, 5.336, -14.924], [6.588, 4.789, -14.254], [-7.203, 5.334, -14.359], [4.429, 7.724, -14.425], [-1.615, 4.921, -14.234], [0.276, 8.311, -13.622], [-4.336, 7.409, -13.46], [1.241, 2.755, -12.759], [3.879, 4.261, -12.822], [0.513, 5.596, -12.337], [-1.769, 1.652, -12.45], [2.66, 6.945, -12.275], [-2.271, 8.911, -11.851], [2.264, 9.476, -11.683], [-2.316, 6.12, -11.404], [-0.458, 11.036, -11.216], [-6.462, 6.343, -11.413], [-4.586, 4.767, -10.159], [4.564, 8.008, -10.228], [0.204, 7.602, -10.03], [4.864, 5.018, -10.059], [1.018, 4.456, -9.921], [-4.733, 8.295, -9.832], [-0.032, 1.735, -9.686], [-1.754, 9.667, -9.161], [-2.045, 4.737, -8.584], [-0.245, 11.692, -7.961], [2.321, 7.924, -7.737], [-4.69, 5.909, -7.73], [-2.208, 1.648, -7.632], [0.345, 6.102, -7.593], [-2.386, 7.674, -7.575], [4.304, 6.112, -7.617], [-6.68, 7.557, -7.468], [-4.336, 4.599, -5.42], [0.0, 10.731, -5.42], [0.0, 4.599, -5.42], [4.336, 4.599, -5.42], [-2.168, 9.198, -5.42], [2.168, 3.066, -5.42], [2.168, 9.198, -5.42], [-2.168, 3.066, -5.42], [-2.168, 7.665, -3.252], [2.168, 1.533, -3.252], [2.168, 7.665, -3.252], [-2.168, 1.533, -3.252], [0.0, 0.0, -3.252], [4.336, 6.132, -3.252], [-4.336, 6.132, -3.252], [0.0, 6.132, -3.252], [0.0, 10.731, -1.084], [4.336, 4.599, -1.084], [-4.336, 4.599, -1.084], [0.0, 4.599, -1.084], [2.168, 3.066, -1.084], [-2.168, 3.066, -1.084], [-2.168, 9.198, -1.084], [2.168, 9.198, -1.084], [2.168, 1.533, 1.084], [-2.168, 1.533, 1.084], [-2.168, 7.665, 1.084], [2.168, 7.665, 1.084], [4.336, 6.132, 1.084], [0.0, 6.132, 1.084], [-8.672, 6.132, 1.084], [-4.336, 6.132, 1.084], [4.336, 4.599, 3.252], [0.0, 4.599, 3.252], [0.0, 10.731, 3.252], [-4.336, 4.599, 3.252], [-2.168, 3.066, 3.252], [2.168, 9.198, 3.252], [2.168, 3.066, 3.252], [-2.168, 9.198, 3.252], [-2.168, 1.533, 5.42], [2.168, 7.665, 5.42], [2.168, 1.533, 5.42], [-2.168, 7.665, 5.42], [0.0, 6.132, 5.42], [-4.336, 6.132, 5.42], [4.336, 6.132, 5.42], [0.0, 0.0, 5.42], [2.13, 3.091, 7.46], [-2.049, 9.296, 7.432], [-4.335, 4.554, 7.562], [2.006, 9.291, 7.526], [-2.073, 3.058, 7.635], [4.386, 4.671, 7.682], [-0.028, 4.745, 7.711], [-0.014, 10.989, 7.766], [-4.261, 6.334, 9.528], [2.054, 1.564, 9.728], [2.121, 4.886, 9.856], [-1.871, 7.774, 9.636], [1.924, 8.004, 9.828], [6.516, 4.917, 10.166], [-1.862, 1.879, 10.12], [4.216, 7.065, 10.818], [-6.169, 4.678, 11.075], [-2.291, 4.851, 11.077], [-4.151, 8.346, 11.614], [0.826, 2.108, 12.467], [-0.143, 8.226, 12.215], [0.117, 11.472, 12.616], [3.443, 5.166, 12.922], [0.343, 5.118, 12.534], [6.403, 4.205, 13.394], [6.109, 7.465, 13.144], [3.104, 8.03, 13.03], [-3.304, 6.438, 13.512], [-4.14, 4.008, 13.451], [3.255, 2.503, 14.465], [1.812, 9.888, 14.118], [1.298, 6.681, 15.116], [-5.294, 5.839, 15.786], [-0.226, 11.178, 15.788], [-1.738, 4.634, 15.036], [1.316, 3.295, 16.709], [4.643, 5.107, 15.932], [-2.302, 8.172, 15.805], [4.076, 8.577, 16.045], [-1.477, 1.722, 16.028], [1.022, 8.819, 17.025], [-0.474, 6.25, 18.026], [-3.718, 6.495, 18.92], [2.674, 6.522, 18.618], [6.263, 6.393, 18.627], [1.068, 0.576, 19.11], [-0.928, 9.39, 19.156], [4.388, 3.664, 19.004], [2.832, 9.93, 18.98], [-2.185, 3.513, 18.617], [1.024, 3.797, 20.165]]}, "structure_relaxed_in_r2scan": {"lattice_angstrom": [[8.672, 6.132, 0.0], [-8.672, 6.132, 0.0], [-3.271, 0.079, 36.146]], "species": ["Sb", "Ga", "Ho", "Sb", "Ho", "Ho", "Ho", "Ho", "Ho", "Ho", "Ho", "Ho", "Ga", "Ga", "Sb", "Ga", "Ga", "Ga", "Sb", "Ho", "Sb", "Ga", "Ho", "Ho", "Sb", "Sb", "Ho", "Ho", "Ga", "Ho", "Ga", "Sb", "Ga", "Sb", "Ga", "Sb", "Ga", "Sb", "Sb", "Sb", "Sb", "Sb", "Ga", "Ga", "Ga", "Ga", "Sb", "Sb", "Sb", "Sb", "Ga", "Ga", "Ga", "Ga", "Sb", "Sb", "Sb", "Sb", "Ga", "Ga", "Ga", "Ga", "Sb", "Sb", "Sb", "Sb", "Ga", "Ga", "Ga", "Ga", "Sb", "Sb", "Sb", "Sb", "Ga", "Ga", "Ga", "Ga", "Sb", "Sb", "Sb", "Sb", "Ga", "Ga", "Ga", "Ga", "Ga", "Ga", "Sb", "Ga", "Ga", "Sb", "Sb", "Sb", "Ga", "Sb", "Ho", "Sb", "Sb", "Ho", "Sb", "Ga", "Ho", "Ho", "Ho", "Ho", "Ho", "Ga", "Ho", "Sb", "Sb", "Ho", "Ga", "Ga", "Ga", "Sb", "Ga", "Ho", "Ho", "Ho", "Ho", "Ho", "Ho", "Ho", "Ho", "Sb", "Ga", "Ho", "Ho", "Ho", "Ho", "Ho", "Ho", "Ho", "Ho", "Ho", "Ho"], "cartesian_positions_angstrom": [[-2.163, 7.835, -15.283], [2.145, 1.861, -15.398], [-0.776, 1.846, -15.28], [-4.482, 4.55, -15.016], [1.76, 5.325, -14.841], [6.63, 4.732, -14.202], [-7.244, 5.347, -14.23], [4.431, 7.705, -14.452], [-1.642, 4.977, -14.097], [0.387, 8.31, -13.66], [-4.364, 7.388, -13.374], [1.286, 2.754, -12.684], [3.902, 4.223, -12.86], [0.561, 5.608, -12.256], [-1.76, 1.641, -12.396], [2.762, 6.892, -12.229], [-2.142, 8.824, -11.862], [2.272, 9.459, -11.629], [-2.465, 6.098, -11.275], [-0.526, 11.06, -11.165], [-6.513, 6.346, -11.313], [-4.637, 4.705, -10.037], [4.553, 7.994, -10.188], [0.168, 7.571, -10.031], [4.857, 5.0, -10.034], [1.029, 4.444, -9.829], [-4.704, 8.302, -9.814], [-0.041, 1.758, -9.688], [-1.743, 9.631, -9.136], [-2.039, 4.69, -8.505], [-0.21, 11.679, -7.987], [2.322, 7.914, -7.739], [-4.725, 5.89, -7.717], [-2.184, 1.609, -7.613], [0.334, 6.126, -7.571], [-2.42, 7.648, -7.556], [4.306, 6.116, -7.592], [-6.676, 7.594, -7.49], [-4.336, 4.599, -5.42], [0.0, 10.731, -5.42], [0.0, 4.599, -5.42], [4.336, 4.599, -5.42], [-2.168, 9.198, -5.42], [2.168, 3.066, -5.42], [2.168, 9.198, -5.42], [-2.168, 3.066, -5.42], [-2.168, 7.665, -3.252], [2.168, 1.533, -3.252], [2.168, 7.665, -3.252], [-2.168, 1.533, -3.252], [0.0, 0.0, -3.252], [4.336, 6.132, -3.252], [-4.336, 6.132, -3.252], [0.0, 6.132, -3.252], [0.0, 10.731, -1.084], [4.336, 4.599, -1.084], [-4.336, 4.599, -1.084], [0.0, 4.599, -1.084], [2.168, 3.066, -1.084], [-2.168, 3.066, -1.084], [-2.168, 9.198, -1.084], [2.168, 9.198, -1.084], [2.168, 1.533, 1.084], [-2.168, 1.533, 1.084], [-2.168, 7.665, 1.084], [2.168, 7.665, 1.084], [4.336, 6.132, 1.084], [0.0, 6.132, 1.084], [-8.672, 6.132, 1.084], [-4.336, 6.132, 1.084], [4.336, 4.599, 3.252], [0.0, 4.599, 3.252], [0.0, 10.731, 3.252], [-4.336, 4.599, 3.252], [-2.168, 3.066, 3.252], [2.168, 9.198, 3.252], [2.168, 3.066, 3.252], [-2.168, 9.198, 3.252], [-2.168, 1.533, 5.42], [2.168, 7.665, 5.42], [2.168, 1.533, 5.42], [-2.168, 7.665, 5.42], [0.0, 6.132, 5.42], [-4.336, 6.132, 5.42], [4.336, 6.132, 5.42], [0.0, 0.0, 5.42], [2.125, 3.071, 7.493], [-2.041, 9.288, 7.448], [-4.336, 4.574, 7.587], [2.012, 9.294, 7.546], [-2.075, 3.054, 7.638], [4.381, 4.658, 7.653], [-0.029, 4.754, 7.733], [-0.022, 11.0, 7.774], [-4.291, 6.355, 9.594], [2.042, 1.549, 9.778], [2.196, 4.827, 9.872], [-1.938, 7.828, 9.689], [1.876, 7.942, 9.823], [6.344, 4.888, 10.164], [-1.872, 1.84, 10.1], [4.234, 7.097, 10.802], [-6.172, 4.589, 11.051], [-2.23, 4.842, 10.938], [-4.2, 8.33, 11.709], [0.822, 2.099, 12.516], [-0.157, 8.194, 12.213], [0.13, 11.482, 12.591], [3.462, 5.209, 12.851], [0.358, 5.106, 12.466], [6.418, 4.241, 13.318], [6.15, 7.482, 13.102], [3.125, 8.036, 13.011], [-3.246, 6.37, 13.424], [-4.107, 3.987, 13.409], [3.212, 2.601, 14.5], [1.817, 9.922, 14.074], [1.317, 6.633, 15.059], [-5.228, 5.874, 15.653], [-0.22, 11.137, 15.782], [-1.684, 4.65, 14.979], [1.276, 3.354, 16.692], [4.641, 5.151, 15.844], [-2.268, 8.171, 15.687], [4.109, 8.589, 15.991], [-1.38, 1.72, 15.924], [1.052, 8.773, 16.977], [-0.466, 6.294, 17.959], [-3.696, 6.503, 18.774], [2.718, 6.557, 18.457], [6.252, 6.392, 18.497], [1.052, 0.604, 18.935], [-0.949, 9.453, 18.987], [4.396, 3.633, 18.8], [2.84, 9.999, 18.814], [-2.155, 3.538, 18.444], [1.019, 3.823, 20.068]]}}], "notes_on_the_results": {"notes": ["in cell 3 none of the contact's atoms is clear of the semiconductor's, so the Fermi level is the reacted layer's, which needn't be a metal", "at electron barriers under 0.20 eV the Fermi level is inside r²SCAN's own conduction band, whose electrons may hold the barrier up", "at hole barriers under −0.07 eV the Fermi level is inside r²SCAN's own valence band, whose holes may hold the barrier up", "in all of its cells the two crystals have mixed, so the interface isn't abrupt: the barrier there is that of the mixed layer found, and not of the contact's own crystal and face, and the interface energy includes the heat of that reaction, as far as this thin cell and short search let it go", "in cell 2 the thin contact has sheared, changed its structure or lost its order, as most atoms in its middle have left its crystal's sites, and the interface energy includes what that gained", "the calculated gap is 0.2 to 0.4 eV narrower than the measured one"]}, "run_times": ["structure search with the learned potential PET-MAD, 3 runs (114 to 174 atoms): 665 to 1,161 s each on 16 vCPUs (AMD EPYC).", "r²SCAN relaxation in our DFT code (174 atoms): 1,106 s on 60 vCPUs (Intel Xeon).", "r²SCAN single point in our DFT code (174 atoms): 543 s on 60 vCPUs (AMD EPYC).", "r²SCAN relaxation in our DFT code, 2 runs (114 to 137 atoms): 238 to 305 s each on 16 vCPUs (AMD EPYC).", "r²SCAN single point in our DFT code, 2 runs (114 to 137 atoms): 299 to 448 s each on 60 vCPUs (Intel Xeon)."]}